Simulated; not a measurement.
{"formula": "Y6In5Ga", "space_group": "Cmmm", "property": "relaxed structure and formation energy", "method": {"name": "r²SCAN", "program": "dft", "known_error": "On alloys and other crystals with few anions or none in our tests, it missed measured formation enthalpies by 0.05 eV per atom and volumes by 1.5% on average. Its competing phases and elements may have used any of our builds. Put on one zero, their energies agreed within 0.13 meV per atom in nine of ten, but about one magnetic run in fifty ended in another state."}, "notes": ["DFT took every step of the relaxation. No distortion of lower symmetry was looked for, except any that an order of spins or orbitals brings, so the crystal may be unstable against one.", "The hull is built from a list of measured and predicted phases of these elements, in the same method. Most of those were relaxed by a learned potential and then loosely by DFT, which in a few left the potential's cell as it was.", "In our tests the cohesive energies of 22 transition metals missed by 0.4 eV per atom on average, and a compound carries its elements' errors in proportion.", "The states at the Fermi level are averaged over about 0.1 eV.", "A label such as Y1 counts that element's sites, in the structure's order.", "The formation energy is relative to hcp Y (ferromagnetic in r²SCAN, unlike the real metal; the moments lower that metal by about 40 meV per Y atom), tetragonal In and α-Ga.", "Our list of phases has no other structure of this formula, so none was compared."], "values": {"formation_energy_eV_per_atom": -0.601, "energy_above_hull_meV_per_atom": 44, "cohesive_energy_eV_per_atom": 3.9, "band_gap_eV": 0.0, "states_at_fermi_level_per_eV_per_atom": 0.48, "unenhanced_sommerfeld_coefficient_mJ_per_K2_per_mol_of_atoms": 1.13, "density_g_per_cm3": 6.3, "volume_Å3_per_atom": 25.87, "magnetic_order": "none", "dimensions_of_bonding": 3, "is_polar": false, "nearest_neighbours_Å": {"Y–Ga": 3.16, "Y–In": 3.18}, "neighbours": {"Y1": "2 Ga at 3.19 Å, 6 In (2 at 3.24, 2 at 3.26 and 2 at 3.28 Å) and 6 Y (1 at 3.61, 4 at 3.68 and 1 at 3.85 Å)", "Y2": "1 Ga at 3.16 Å, 7 In at 3.18 to 3.27 Å and 6 Y at 3.68 to 3.82 Å", "In1": "8 Y (4 at 3.18 and 4 at 3.26 Å)", "In2": "8 Y (4 at 3.24, 2 at 3.27 and 2 at 3.28 Å) and 6 In (2 at 3.69, 2 at 3.73 and 2 at 3.74 Å)", "In3": "8 Y (4 at 3.22, 2 at 3.23 and 2 at 3.24 Å) and 4 In (2 at 3.65 and 2 at 3.73 Å)", "Ga": "8 Y (4 at 3.16 and 4 at 3.19 Å) [cube]"}, "shortest_distances_of_other_pairs_Å": {"In–Ga": 3.73}, "lowest_mixture_of_other_formulas": [{"formula": "YIn", "space_group": "Cmcm", "share_of_atoms": 0.833, "formation_energy_eV_per_atom": -0.621, "structure_is_by_analogy": true}, {"formula": "YGa", "space_group": "Cmcm", "share_of_atoms": 0.167, "formation_energy_eV_per_atom": -0.764, "structure_is_from": "the Materials Project"}], "energy_above_that_mixture_meV_per_atom": 44, "lower_form_from_a_second_start": {"space_group": "Cmmm", "cell": {"a": 4.896, "b": 14.701, "c": 8.603}, "sites": [["Y", "4k", 0, 0, 0.2603], ["Y", "8n", 0, 0.336, 0.2531], ["In", "2b", 0.5, 0, 0], ["In", "4i", 0, 0.1664, 0], ["In", "4j", 0, 0.169, 0.5], ["Ga", "2c", 0.5, 0, 0.5]]}}, "structure": {"cell": {"a": 5.266, "b": 15.801, "c": 7.462}, "sites": [["Y", "4k", 0, 0, 0.2581], ["Y", "8n", 0, 0.3376, 0.2528], ["In", "2b", 0.5, 0, 0], ["In", "4i", 0, 0.1684, 0], ["In", "4j", 0, 0.1699, 0.5], ["Ga", "2c", 0.5, 0, 0.5]], "relaxed_in": "r²SCAN", "before_relaxation": {"source": "a calculated one from the Alexandria database", "space_group": "Cmmm", "cell": {"a": 5.289, "b": 15.872, "c": 7.461}, "sites": [["Y", "4k", 0, 0, 0.2577], ["Y", "8n", 0, 0.3374, 0.2528], ["In", "2b", 0.5, 0, 0], ["In", "4i", 0, 0.1683, 0], ["In", "4j", 0, 0.1697, 0.5], ["Ga", "2c", 0.5, 0, 0.5]]}}, "notes_on_the_results": {"notes": ["Started from a learned potential's guess instead, DFT relaxes the crystal into another form, with space group Cmmm and 25.80 Å³ per atom, which is 3 meV per atom lower. That form is antiferromagnetic, with moments of up to 0.19 μB within atomic spheres.", "Neighbours in that form: Y1 has 2 Ga at 3.20 Å, 6 In (2 at 3.23 and 4 at 3.32 Å) and 4 Y at 3.44 Å [cuboctahedron]. Y2 has 1 Ga at 3.21 Å, 7 In at 3.24 to 3.31 Å and 4 Y (2 at 3.44 and 2 at 3.52 Å) [cuboctahedron]. In1 has 8 Y (4 at 3.25 and 4 at 3.32 Å) and 4 In at 3.46 Å [cuboctahedron]. In2 has 8 Y (4 at 3.28, 2 at 3.31 and 2 at 3.32 Å) and 4 In (2 at 3.46 and 2 at 3.47 Å) [cuboctahedron]. In3 has 8 Y (2 at 3.23, 4 at 3.24 and 2 at 3.25 Å), 2 In at 3.42 Å and 2 Ga at 3.49 Å [cuboctahedron]. Ga has 8 Y (4 at 3.20 and 4 at 3.21 Å) and 4 In at 3.49 Å [cuboctahedron].", "The other values and the later notes are of the crystal, and not of that form.", "The YIn in the mixture lies 17 meV per atom below a measured form, which is in space group Pm-3m (COD 1539397).", "The relaxed crystal is itself among the listed phases, one from Alexandria.", "No lower state came from starting with parallel or opposed spins."]}, "run_times": {"relaxation_and_ground_state": ["The learned potential PET-MAD, first guess at the structure, which DFT may not use (12 atoms): 12 s on 4 vCPUs (AMD EPYC).", "r²SCAN single point, 14 runs (12 atoms): from 12 s (96 k-points, light settings) to 52 s (120 k-points, spin-polarised, light settings) on 4 vCPUs (AMD EPYC), summing to 6.2 min.", "r²SCAN single point, 18 runs: from 7 s (12 atoms, 300 k-points) to 40 s (24 atoms, 48 k-points, spin-polarised, light settings) on 16 vCPUs, summing to 6.1 min.", "r²SCAN relaxation, 5 runs (12 atoms): from 10 s (144 k-points, 4 steps) to 52 s (300 k-points, spin-polarised, 4 steps) on 16 vCPUs (AMD EPYC), summing to 2.0 min.", "r²SCAN relaxation (12 atoms, 48 k-points, 3 steps): 19 s on 4 vCPUs (AMD EPYC).", "r²SCAN single point with band energies (12 atoms, 144 k-points, bands at 134 k-points): 14 s on 16 vCPUs (AMD EPYC).", "Together these used 2.7 vCPU-hours."]}}